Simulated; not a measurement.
{"formula": "Mn2NiZnN", "space_group": "P4/mmm", "property": "plasma frequency and Fermi velocity", "method": {"name": "r²SCAN", "program": "The DFT code and BoltzTraP2 26.3.1", "known_error": "In our tests on 28 metals, its plasma frequencies missed the measured ones by 13% in the median and were mostly too high, most of all in the magnets Fe and FeSn, at 1.7 and 2.6 times the measured."}, "notes": ["BoltzTraP2 interpolated the bands from 1485 irreducible k-points. The sums over the Fermi surface are at 300 K, without spin–orbit coupling. The plasma frequency is Drude's, unscreened. All electrons are taken to have one mean free path λ, which isn't calculated. Correlations that make electrons heavier are left out.", "These are the figures of the magnetic order that is given, and can change much with that order.", "The remaining notes are on the crystal's structure and ground state.", "r²SCAN can give a metal moments that are too large, or that the real one lacks, and can choose the wrong order."], "caution": "The crystal's structure or ground state is in some doubt; see the notes after the results.", "structure": {"cell": {"a": 3.894, "c": 3.827}, "sites": [["Mn", "2e", 0, 0.5, 0.5], ["Ni", "1a", 0, 0, 0], ["Zn", "1c", 0.5, 0.5, 0], ["N", "1b", 0, 0, 0.5]], "relaxed_in": "r²SCAN", "starting_structure": "a calculated one from the Alexandria database"}, "values": {"plasma_frequency_eV": 2.69, "rms_fermi_velocity_1e5_m_per_s": 2.62, "resistivity_times_mean_free_path_1e-16_ohm_m2": 20.2, "lowest_plasma_frequency_eV": 2.16, "highest_plasma_frequency_eV": 3.5, "resistivity_times_mean_free_path_along_best_axis_1e-16_ohm_m2": 12.7, "resistivity_times_mean_free_path_along_worst_axis_1e-16_ohm_m2": 28.8}, "ground_state": {"method": "r²SCAN", "program": "dft", "energy_above_hull_meV_per_atom": 90, "magnetic_order": "antiferromagnetic"}, "notes_on_the_results": {"notes": ["The plasma frequency is 2.16 eV in the ab plane and 3.50 along c, with a root mean square of 2.69. On their own k-mesh, these sums have 0.47 states per eV and atom at the Fermi level.", "The resistivity times λ is 28.8 × 10⁻¹⁶ Ω m² in the ab plane and 12.7 along c, with a harmonic mean of 20.2.", "The remaining notes are on the crystal's structure and ground state.", "In its magnetic order, a distortion shifts atoms by up to 0.02 Å, which is averaged out in the structure that is given."]}, "run_times": {"this_property": ["r²SCAN single point with band energies, 13 runs (20 atoms, 400 k-points, spin-polarised): from 21 s (bands at 42 k-points) to 1.7 min (bands at 320 k-points) on 16 vCPUs, summing to 13 min.", "BoltzTraP2, band interpolation and Boltzmann transport, 5 runs (20 atoms, 18 bands): from 3 s (42 irreducible k-points) to 19 s (1,485 irreducible k-points) on 4 vCPUs (AMD EPYC), summing to 38 s.", "Together these used 3.6 vCPU-hours."]}}